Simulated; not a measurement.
{"formula": "Ca3CuAu", "space_group": "C2/m", "property": "plasma frequency and Fermi velocity", "method": {"name": "r²SCAN", "program": "The DFT code and BoltzTraP2 26.3.1", "known_error": "In our tests on 28 metals, its plasma frequencies missed the measured ones by 13% in the median and were mostly too high, most of all in the magnets Fe and FeSn, at 1.7 and 2.6 times the measured."}, "notes": ["BoltzTraP2 interpolated the bands from 4337 irreducible k-points. The sums over the Fermi surface are at 300 K, without spin–orbit coupling. The plasma frequency is Drude's, unscreened. All electrons are taken to have one mean free path λ, which isn't calculated. Correlations that make electrons heavier are left out."], "structure": {"cell": {"a": 15.885, "b": 4.118, "c": 8.386, "beta": 90.14}, "sites": [["Ca", "4i", 0.0523, 0, 0.182], ["Ca", "4i", 0.2396, 0, 0.8183], ["Ca", "4i", 0.3948, 0, 0.4322], ["Cu", "4i", 0.217, 0, 0.4479], ["Au", "4i", 0.4006, 0, 0.0708]], "relaxed_in": "r²SCAN", "starting_structure": "a calculated one from the Alexandria database"}, "values": {"plasma_frequency_eV": 3.19, "rms_fermi_velocity_1e5_m_per_s": 3.87, "resistivity_times_mean_free_path_1e-16_ohm_m2": 21.1, "lowest_plasma_frequency_eV": 2.87, "highest_plasma_frequency_eV": 3.39, "resistivity_times_mean_free_path_along_best_axis_1e-16_ohm_m2": 18.5, "resistivity_times_mean_free_path_along_worst_axis_1e-16_ohm_m2": 26.7}, "ground_state": {"method": "r²SCAN", "program": "dft", "energy_above_hull_meV_per_atom": 52, "magnetic_order": "none"}, "notes_on_the_results": {"notes": ["The plasma frequency is 3.39 eV at 14° from the normal to the bc plane, 3.28 along b and 2.87 at 14° from c, with a root mean square of 3.19. On their own k-mesh, these sums have 0.71 states per eV and atom at the Fermi level.", "The resistivity times λ is 18.5 × 10⁻¹⁶ Ω m² at 14° from the normal to the bc plane, 19.7 along b and 26.7 at 14° from c, with a harmonic mean of 21.1."]}, "run_times": {"this_property": ["r²SCAN single point with band energies, 13 runs (10 atoms, 200 k-points): from 18 s (bands at 320 k-points) to 74 s (bands at 756 k-points) on 16 vCPUs (Intel Xeon), summing to 8.9 min.", "BoltzTraP2, band interpolation and Boltzmann transport, 4 runs (10 atoms): from 3 s (6 bands, 80 irreducible k-points) to 9 s (6 bands, 1,513 irreducible k-points) on 4 vCPUs (Intel Xeon), summing to 19 s.", "BoltzTraP2, band interpolation and Boltzmann transport (10 atoms, 6 bands, 4,337 irreducible k-points): 39 s on 32 vCPUs (AMD EPYC).", "Together these used 2.8 vCPU-hours."]}}